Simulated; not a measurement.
{"formula": "CrSb2S6", "space_group": "C2/m", "property": "phonon spectrum", "method": {"name": "harmonic phonons by finite displacements in r²SCAN+rVV10", "program": "The DFT code for the forces and phonopy 4.13 for the interpolation, with our own scripts for the force constants and sums", "known_error": "In our tests on crystals that r²SCAN makes magnetic metals, the highest optical frequency at Γ, without any longitudinal shift, was typically 4% from the measured one and at worst 19% (12 crystals), but it gave a stable ferromagnet (hcp Co) a large imaginary mode in two programs."}, "notes": ["The force constants are from frozen waves at 6 distinct wavevectors, on a superlattice that is at least 7 Å across. The softest waves were calculated again with more k-points.", "The electrons are smeared by 0.15 eV, which weakens any anomaly that comes from the Fermi surface.", "The sums over the modes are given whether or not the crystal survives to each temperature, and leave out anharmonicity, thermal expansion, the electrons' part and the spins' part.", "The k-points can move a metal's low modes far: in our tests a denser mesh raised one by half in one metal, and made a large imaginary one real in another.", "An instability that the Fermi surface causes between the calculated wavevectors could be missed, as could a weak one to a uniform strain.", "The Debye temperature is that of a Debye spectrum with the same mean frequency, and can lie far from the usual one, which rests on the sound waves.", "The dispersion's lines are in the reciprocal axes of the conventional cell, and run from Γ up to the wave that doubles the primitive cell. A point with * is interpolated, which is least sure for the lowest branches, and can make a real mode imaginary. On a superlattice under 10 Å across, a low mode with * can be off by half or more, as one was in our test of HfVGe.", "Wavevectors q are in the reciprocal axes of the conventional cell.", "The values leave out spin–orbit coupling.", "The remaining notes are on the crystal's structure and ground state.", "Without a U, r²SCAN+rVV10 can turn an insulating sulfide or selenide with moments into a metal, as r²SCAN did GaV₄S₈ in our tests, though most such metals had no gap in HSE06 either.", "r²SCAN+rVV10 can give a metal moments that are too large, or that the real one lacks, and can choose the wrong order."], "caution": "Some of these results are doubtful; see the notes after them.", "values": {"has_imaginary_modes": false, "highest_frequency_cm-1": 372, "optical_frequencies_at_gamma_cm-1": [61, 82, 90, 111, 117, 141, 178, 194, 198, 208, 227, 245, 246, 255, 270, 274, 278, 282, 292, 301, 304, 322, 323, 364], "frequencies_at_zone_boundary_cm-1": {"q = (1, 0, 1/2)": [29, 29, 52, 67, 82, 86, 116, 122, 146, 182, 190, 193, 206, 229, 241, 249, 251, 271, 273, 274, 286, 293, 297, 304, 323, 324, 372], "q = (0, 0, 1/2)": [41, 43, 57, 58, 95, 98, 105, 117, 161, 175, 187, 200, 208, 228, 244, 250, 250, 269, 273, 278, 287, 294, 298, 311, 318, 335, 354], "q = (1, 0, 0)": [42, 43, 59, 60, 90, 97, 99, 118, 161, 177, 190, 203, 208, 225, 241, 243, 251, 268, 275, 280, 283, 291, 299, 317, 324, 326, 354], "q = (1/2, 1/2, 1/2)": [69, 74, 102, 109, 112, 134, 149, 152, 157, 196, 206, 206, 217, 222, 235, 248, 261, 263, 269, 272, 276, 278, 284, 292, 309, 325, 332], "q = (1/2, 1/2, 0)": [71, 72, 100, 108, 110, 135, 150, 154, 163, 200, 204, 205, 216, 217, 238, 247, 263, 264, 267, 273, 274, 277, 277, 291, 308, 326, 334]}, "dispersion_cm-1": {"(ζ, 0, 0)": {"ζ = 0": [0, 0, 0, 61, 82, 90, 111, 117, 141, 178, 194, 198, 208, 227, 245, 246, 255, 270, 274, 278, 282, 292, 301, 304, 322, 323, 364], "ζ = 1/2*": [22, 33, 50, 56, 76, 94, 118, 124, 140, 177, 191, 201, 208, 226, 242, 248, 249, 269, 274, 278, 283, 291, 299, 312, 322, 324, 360], "ζ = 1": [42, 43, 59, 60, 90, 97, 99, 118, 161, 177, 190, 203, 208, 225, 241, 243, 251, 268, 275, 280, 283, 291, 299, 317, 324, 326, 354]}, "(0, ζ, 0)": {"ζ = 0": [0, 0, 0, 61, 82, 90, 111, 117, 141, 178, 194, 198, 208, 227, 245, 246, 255, 270, 274, 278, 282, 292, 301, 304, 322, 323, 364], "ζ = 1/2*": [70, 73, 101, 109, 119, 134, 145, 151, 161, 201, 206, 206, 214, 218, 238, 247, 263, 265, 267, 273, 273, 277, 278, 291, 307, 328, 332], "ζ = 1": [42, 43, 59, 60, 90, 97, 99, 118, 161, 177, 190, 203, 208, 225, 241, 243, 251, 268, 275, 280, 283, 291, 299, 317, 324, 326, 354]}, "(0, 0, ζ)": {"ζ = 0": [0, 0, 0, 61, 82, 90, 111, 117, 141, 178, 194, 198, 208, 227, 245, 246, 255, 270, 274, 278, 282, 292, 301, 304, 322, 323, 364], "ζ = 1/4*": [24, 30, 52, 56, 76, 98, 117, 122, 142, 177, 190, 199, 209, 227, 244, 248, 252, 269, 274, 278, 284, 294, 299, 308, 320, 328, 360], "ζ = 1/2": [41, 43, 57, 58, 95, 98, 105, 117, 161, 175, 187, 200, 208, 228, 244, 250, 250, 269, 273, 278, 287, 294, 298, 311, 318, 335, 354]}}, "density_of_states": {"bin_width_cm-1": 20, "percent_of_modes": [0, 1, 3, 6, 4, 7, 4, 6, 4, 5, 8, 6, 8, 14, 11, 5, 6, 1, 0]}, "mean_frequency_cm-1": 209, "mean_frequency_by_element_cm-1": {"Cr": 234, "Sb": 135, "S": 230}, "debye_temperature_of_the_mean_frequency_K": 401, "widest_gap_cm-1": 0, "zero_point_energy_meV_per_atom": 38.9, "vibrational_free_energy_meV_per_atom": {"50 K": 38, "100 K": 36, "200 K": 21, "298 K": -5, "600 K": -124, "1000 K": -340}, "vibrational_entropy_J_per_K_mol_atoms": {"50 K": 2.6, "100 K": 8.5, "200 K": 20.2, "298 K": 28.9, "600 K": 45.4, "1000 K": 58.0}, "isochoric_heat_capacity_J_per_K_mol_atoms": {"50 K": 5.0, "100 K": 12.8, "200 K": 20.3, "298 K": 22.7, "600 K": 24.3, "1000 K": 24.7}, "isochoric_specific_heat_at_298_K_J_per_g_K": 0.418, "mean_on_site_force_constant_N_per_m": {"Cr": 191, "Sb": 179, "S": 109}, "rms_displacement_along_one_axis_at_298_K_Å": {"Cr": 0.084, "Sb": 0.094, "S": 0.099}, "rms_displacement_along_one_axis_at_0_K_Å": {"Cr": 0.042, "Sb": 0.038, "S": 0.053}, "rms_displacement_by_axis_at_298_K_Å": {"Cr": {"a": 0.092, "b": 0.076, "c": 0.091}, "Sb": {"a": 0.103, "b": 0.08, "c": 0.105}, "S": {"a": 0.103, "b": 0.098, "c": 0.097}}}, "structure": {"cell": {"a": 15.557, "b": 3.601, "c": 7.197, "beta": 103.2}, "sites": [["Cr", "2a", 0, 0, 0], ["Sb", "4i", 0.3394, 0, 0.6729], ["S", "4i", 0.1587, 0, 0.074], ["S", "4i", 0.1653, 0, 0.5889], ["S", "4i", 0.5033, 0, 0.7743]], "relaxed_in": "r²SCAN+rVV10", "starting_structure": "a calculated one from the Alexandria database"}, "ground_state": {"method": "r²SCAN+rVV10", "program": "dft", "energy_above_hull_meV_per_atom": 57, "magnetic_order": "antiferromagnetic", "kind_of_order_is_decided_in_this_method": false}, "notes_on_the_results": {"notes": ["The zone's boundary is listed only where a wave doubles the cell. The softest mode there has 54% of its kinetic energy on Sb and 36% on S, and moves the atoms mostly along b.", "The spectrum has no gap wider than 6 cm⁻¹.", "The displacements are rough, since they rest on long waves that slide layers, chains or molecules past one another.", "The forces are those of its calculated antiferromagnetic order at 0 K.", "The remaining notes are on the crystal's structure and ground state.", "The magnetic order is undecided, since the lowest states are too close to rank with confidence."]}, "run_times": {"this_property": ["r²SCAN+rVV10 single point, 92 runs (spin-polarised): from 28 s (18 atoms, 144 k-points) to 5.0 min (36 atoms, 192 k-points) on 16 vCPUs, summing to 2.6 h.", "phonopy, phonon spectrum and thermal properties from given force constants (9 atoms): 2 s on 4 vCPUs (Intel Xeon).", "phonopy, phonon density of states from given force constants (9 atoms): 1 s on 4 vCPUs (Intel Xeon).", "phonopy, phonon dispersion from given force constants (9 atoms): 1 s on 4 vCPUs (Intel Xeon).", "Together these used 42 vCPU-hours."]}}